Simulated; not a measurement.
{"formula": "Tl2AgCrI6", "space_group": "R3", "property": "electric field gradients and quadrupole couplings", "method": {"name": "r²SCAN+U+rVV10 (U = 1 eV on Cr)", "program": "dft", "known_error": "In our tests on 74 crystals, none a known magnet or with a U, 83 quadrupole couplings lay typically 10% from the measured ones, but small ones can be far off, and in four salts with nearly degenerate d orbitals Fe's Mössbauer splittings were mostly 1.6 to 3 times too large."}, "notes": ["The gradients are for atoms at rest. Vzz is the tensor's principal value of largest size. A coupling is the size of eQVzz/h, for the isotope's tabulated quadrupole moment Q (Stone, IAEA, INDC(NDS)-0833, 2021). A site's number counts its element's sites in the structure's order.", "Spin–orbit coupling is left out, which can move the gradients at and beside Tl and I. In our tests it moved some heavy elements' by next to nothing, and Bi's in Bi₂Se₃ by over half.", "We haven't compared a gradient at Tl1 and Tl2 with measurement, so the known error doesn't cover it.", "The gradients are those of the magnetic state, whose order, uneven filling of the orbitals or slight distortion can give a site a gradient or an asymmetry that the structure's symmetry forbids. Where it makes a site's atoms differ, the largest is given. An NQR line leaves out the hyperfine field of that order, which would split it.", "The remaining notes are on the crystal's structure and ground state.", "In our tests on five chlorides and bromides, the gap in r²SCAN with a U was up to 1.5 eV too narrow.", "With spin–orbit coupling a gap in r²SCAN+U+rVV10 is usually too narrow, so it needn't be nearer the real one than the gap without.", "r²SCAN+U+rVV10 can choose the wrong magnetic order, or give one to a crystal that really has none."], "structure": {"cell": {"a": 8.152, "c": 18.676}, "sites": [["Tl", "3a", 0, 0, 0], ["Tl", "3a", 0, 0, 0.4692], ["Ag", "3a", 0, 0, 0.1631], ["Cr", "3a", 0, 0, 0.7555], ["I", "9b", 0.0398, 0.6069, 0.5149], ["I", "9b", 0.1022, 0.3575, 0.3417]], "relaxed_in": "r²SCAN+U+rVV10 (U = 1 eV on Cr)", "starting_structure": "a calculated one from the Alexandria database"}, "values": {"sites": {"Tl1": {"Vzz_1e21_V_per_m2": 1.91, "asymmetry": 0.0}, "Tl2": {"Vzz_1e21_V_per_m2": 3.03, "asymmetry": 0.0}, "Ag": {"Vzz_1e21_V_per_m2": 14.9, "asymmetry": 0.0}, "Cr": {"Vzz_1e21_V_per_m2": -0.112, "asymmetry": 0.0, "isotope": "53Cr", "quadrupole_coupling_size_MHz": 0.406, "highest_NQR_line_MHz": 0.203}, "I1": {"Vzz_1e21_V_per_m2": 31.0, "asymmetry": 0.7, "Vzz_axis": "at 32° to its shortest bond (to Ag)", "isotope": "127I", "quadrupole_coupling_size_MHz": 515, "highest_NQR_line_MHz": 143}, "I2": {"Vzz_1e21_V_per_m2": 35.7, "asymmetry": 0.09, "Vzz_axis": "towards a neighbouring Cr", "isotope": "127I", "quadrupole_coupling_size_MHz": 593, "highest_NQR_line_MHz": 178}}}, "ground_state": {"method": "r²SCAN+U+rVV10", "program": "dft", "energy_above_hull_meV_per_atom": 57, "magnetic_order": "ferromagnetic"}, "notes_on_the_results": {"notes": ["By Löwdin's projections, I1's p orbital along the axis of Vzz holds 1.66 electrons, and the two across it 1.81 each on average; I2's p orbital along the axis of Vzz holds 1.62 electrons, and the two across it 1.84 each on average. These counts move charge from anions to cations, so they compare only between sites with like neighbours, and to about 0.03 electron. In our tests such counts followed large changes of a gradient, but not always those of about 10%."]}, "run_times": {"this_property": ["r²SCAN+U+rVV10 single point with electric field gradients (10 atoms, 256 k-points, spin-polarised): 66 s on 16 vCPUs (Intel Xeon).", "r²SCAN+U+rVV10 single point (10 atoms, 256 k-points, spin-polarised): 2.0 min on 16 vCPUs (Intel Xeon).", "Together these used 50 vCPU-minutes."]}}